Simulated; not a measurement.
{"formula": "CsBS3O11", "space_group": "P2_1/c", "property": "effective masses", "method": {"name": "r²SCAN without spin–orbit coupling or phonons, as the bare bands' conductivity masses, averaged over each edge's carriers at 300 K", "program": "The DFT code and BoltzTraP2 26.3.1", "known_error": "We have no test on bands as narrow as its holes', whose masses depend strongly on the functional, and whose real carriers often hop as small polarons, while in our tests the electrons' masses of 12 semiconductors were 8% off HSE06's."}, "notes": ["A carrier's mass is the harmonic mean over directions.", "The distance to the next band is the least at one k-point, among the states within 0.1 eV of the edge.", "A density-of-states mass gives the effective density of states at 300 K, and can lie under the conductivity mass where a band isn't parabolic.", "Values are capped at 50 mₑ. A heavier mass is only rough, and the interpolation's noise can make it far too light.", "Coordinates of k are in the reciprocal axes of the conventional cell.", "The remaining notes are on the crystal's structure and ground state.", "The gap in r²SCAN is typically 20 to 30% too narrow, by our tests."], "caution": "Some of these results are doubtful; see the notes after them.", "values": {"electron_mass_mₑ": 0.8, "electron_masses_by_direction_mₑ": {"at 4° from the normal to the ab plane": 0.76, "along b": 0.82, "at 4° from a": 0.84}, "electron_density_of_states_mass_mₑ": 0.77, "effective_density_of_conduction_states_at_300_K_per_cm3": 1.7e+19, "conduction_bottom_at": "Γ", "distance_to_the_next_conduction_band_eV": 0.4, "hole_mass_mₑ": "over 50", "hole_masses_by_direction_mₑ": {"along b": 49, "along c": "over 50", "normal to the bc plane": "over 50"}, "hole_density_of_states_mass_mₑ": 24, "effective_density_of_valence_states_at_300_K_per_cm3": 3e+21, "valence_top_at": "zone-boundary point k = (0, 0.5, 0)", "distance_to_the_next_valence_band_eV": 0.0}, "structure": {"cell": {"a": 10.475, "b": 11.622, "c": 8.333, "beta": 103.55}, "sites": [["Cs", "4e", 0.2426, 0.132, 0.0592], ["B", "4e", 0.324, 0.7224, 0.9372], ["S", "4e", 0.0751, 0.6539, 0.8037], ["S", "4e", 0.2415, 0.5228, 0.0572], ["S", "4e", 0.4541, 0.6624, 0.7053], ["O", "4e", 0.0424, 0.2177, 0.7064], ["O", "4e", 0.0791, 0.57, 0.6802], ["O", "4e", 0.1019, 0.5921, 0.9827], ["O", "4e", 0.1915, 0.736, 0.8269], ["O", "4e", 0.2411, 0.08, 0.4644], ["O", "4e", 0.2464, 0.5173, 0.2284], ["O", "4e", 0.3406, 0.608, 0.0183], ["O", "4e", 0.3357, 0.6848, 0.5571], ["O", "4e", 0.424, 0.7387, 0.8447], ["O", "4e", 0.4277, 0.2083, 0.8265], ["O", "4e", 0.4479, 0.5434, 0.7446]], "relaxed_in": "r²SCAN", "starting_structure": "a calculated one from the Materials Project"}, "ground_state": {"method": "r²SCAN", "program": "dft", "energy_above_hull_meV_per_atom": 0, "magnetic_order": "none"}, "notes_on_the_results": {"notes": ["Holes, whose edge lies at the zone-boundary point k = (0, 0.5, 0): 49.2 mₑ along b, 82 along c and 1400 normal to the bc plane, with a harmonic mean of 90. Their density-of-states mass, with all bands and valleys, is 24.1 mₑ. Two bands meet at the edge, to within 5 meV.", "A check of the slopes at some points suggests that the interpolation makes the holes about 8% too heavy."]}, "run_times": {"this_property": ["r²SCAN single point with band energies, 6 runs (64 atoms, 12 k-points): from 7 s (bands at 1 k-point) to 2.5 min (bands at 128 k-points) on 16 vCPUs, summing to 6.9 min.", "BoltzTraP2, band interpolation and Boltzmann transport (64 atoms, 19 bands, 227 irreducible k-points): 6 s on 4 vCPUs (AMD EPYC).", "Together these used 1.9 vCPU-hours."]}}